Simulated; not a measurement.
{"subject": "a clean grain boundary", "material": "Ga2O3 (β phase)", "boundary": "(110) twin boundary", "method": "Plane-wave PAW DFT in our DFT code, at 0 K, without vibrations or spin–orbit coupling. The cell is a periodic bicrystal of 130 atoms, with two equivalent boundaries about 19 Å apart. r²SCAN relaxed its atoms (to 0.01 eV/Å, from a shaken start in place of the program's test for saddles) and its third vector, with the other two held at r²SCAN's bulk lattice. The boundary's energy is the bicrystal's excess over the perfect crystal, on the same k-points in the plane. The work of separation is the energy to part one boundary into two faces in the same repeat, so it has no plastic work and no larger reconstruction. The faces are as the cut leaves them, and may keep part of the boundary. They may also be rough, or rebuild within that repeat as they relax. r²SCAN relaxed the faces on a coarser mesh, and their energy is on the bicrystal's. The values in HSE06 and PBEsol are single points on r²SCAN's structures, scaled evenly to each method's own bulk volume. The bicrystal's mesh has 12 k-points (8 in HSE06), a Gaussian smearing of 0.01 eV is extrapolated to none, and the smooth cutoff's middle is 540 eV in r²SCAN, 510 eV in HSE06 and 510 eV in PBEsol. The search for lower electronic states was on for these energies.", "search": "Potentials only proposed the structures. 3,453 trials, many with annealing, varied the grains' slide and the boundary's number of atoms, in repeats of up to 2 coincidence cells, at the crystal's own composition. Most ran on the learned potential NEP89, and the learned potential PET-MAD ranked the best. The first two searches, which were independent, did not end on the same energy. r²SCAN relaxed 4 candidates, and this is the lowest that ended soundly, or the simplest within 0.003 J/m² plus 0.7% of it. The cut is the weakest that the potential found in 396 trials, in the boundary's own repeat and a larger one. It tried flat and wavy cuts, and others from annealing which side each atom goes to, on a fitted count of broken bonds.", "lab_check": "Too few measurements could be compared to pass or fail our energies of oxides' boundaries. The mean error of r²SCAN was 0.83 J/m² for 2 loosely measured polycrystals, MgO and Al₂O₃ (45% of their size). Two or three ordered boundaries stood for each.", "our_tests": "These are of samples from all our crystals. Of 62 boundaries searched again, about three times as long and from other seeds, 4 fell by 3 to 5% in energy and no other by over 1%. In 30, grains 1.7 times as thick changed the energy by 1.3% on average (at most 6.5%), and the excess volume by 0.03 Å (10% of its mean). Relaxing 13 again, with no symmetry and the program's own tolerances and test for saddles, left 12 within 0.5%, while one grain of the other transformed. On six, VASP's r²SCAN was within 3% of our DFT code's in the work of separation, and in the energy within 4%, or 0.003 J/m² for a twin of 0.02.", "doubts": ["Its work of separation is an upper bound, as a larger repeat or a further search may find a weaker cut.", "Some of these results are doubtful; see the notes after them."], "geometry": {"relation": "The upper grain is the lower one turned by 180° about the boundary's normal.", "disorientation_deg": 29, "lower_grain's_directions": {"x": "[001]"}, "r²SCAN_lattice_constants_A": [12.257, 3.04, 5.809], "r²SCAN_beta_deg": 103.8, "space_group": "C2/m", "in_series": ["twins by 180° about the boundary's normal"]}, "boundary_energy_J_m2": {"r²SCAN": 1.195, "HSE06": 1.172, "PBEsol": 1.09}, "work_of_separation_J_m2": {"r²SCAN": 1.72, "HSE06": 1.37, "PBEsol": 1.53}, "agreement": "The methods agree on the sign of the boundary's energy, and span 9% of r²SCAN's value. The methods agree on the sign of the work of separation, and span 20% of r²SCAN's value.", "r²SCAN_plain_faces": {"about": "r²SCAN relaxed the perfect crystal's slab, 14 Å thick or more and in its smallest repeat, at the flat cut on this plane that the potential found weakest. Where the grains' planes differ, it's the mean of their two slabs. Those faces may be polar, and then lie far above the reconstructed ones that a real crystal would have. The work to those faces is the work of that cleaving less the boundary's energy.", "work_of_cleaving_the_perfect_crystal_J_m2": 3.48, "work_of_separation_to_those_faces_J_m2": 2.28}, "r²SCAN_form": {"about": "A bond joins unlike atoms within 2.6 Å, so any between like atoms go uncounted. An atom is disturbed if its nearest shells, of twelve or more atoms, lie, as a root mean square, over a tenth of the shortest bond from their places in either grain. A hole's radius is the distance from its middle to the nearest nucleus. Counts are for one boundary.", "excess_volume_A3_per_A2": 0.04, "repeat_in_coincidence_cells": 1, "repeat's_area_A2": 35.7, "the_boundary's_plane_is": "a glide plane", "disturbed_atoms_per_nm2": 67.3, "net_bonds_missing_per_nm2": -5.6, "bonds_cut_in_separation_per_nm2": 28.0, "shortest_distances_A": {"bicrystal": {"Ga–Ga": 2.82, "Ga–O": 1.83, "O–O": 2.49}, "bulk": {"Ga–Ga": 3.04, "Ga–O": 1.83, "O–O": 2.62}}, "roomiest_hole's_radius_A": {"bicrystal": 2.17, "bulk": 1.92}}, "r²SCAN_sites": {"about": "The 12 most disturbed of the boundary's unlike sites, and then the bulk's. The bulk's charges and moments are each element's mean.", "columns": ["element", "height_over_the_boundary_A", "in_each_repeat", "bonds", "shortest_bond_A", "mean_bond_A", "voronoi_volume_A3", "bader_charge_e"], "rows": [["Ga", 0.09, 2, 6, 1.89, 1.99, 8.1, 2.02], ["O", 0.1, 2, 3, 1.84, 1.87, 10.9, -1.34], ["Ga", 0.97, 2, 6, 1.84, 2.03, 8.5, 2.02], ["O", 0.61, 2, 3, 1.89, 1.91, 13.2, -1.32], ["Ga", 2.19, 2, 5, 1.89, 1.91, 9.3, 1.96], ["O", 1.34, 2, 4, 1.85, 2.06, 11.8, -1.34], ["O", 1.46, 2, 4, 1.88, 1.98, 10.3, -1.34], ["Ga", 2.59, 2, 4, 1.84, 1.87, 10.2, 1.96], ["Ga", 3.11, 2, 4, 1.83, 1.85, 10.1, 1.97], ["O", 2.57, 2, 4, 1.88, 2.01, 10.9, -1.33], ["O", 3.5, 2, 3, 1.83, 1.9, 12.2, -1.32], ["O", 2.52, 2, 3, 1.84, 1.9, 12.7, -1.32], ["Ga", "bulk", null, 4, 1.83, 1.84, 9.9, 1.99], ["Ga", "bulk", null, 6, 1.94, 2.0, 8.1, 1.99], ["O", "bulk", null, 3, 1.83, 1.91, 12.2, -1.33], ["O", "bulk", null, 4, 1.87, 2.01, 10.8, -1.33], ["O", "bulk", null, 3, 1.84, 1.87, 11.5, -1.33]]}, "band_edges_eV": {"about": "The bicrystal's levels are of its sampled k-points alone, which can miss their extremes by tenths of an eV, and a level within about 0.05 eV of an edge can't be told from it. The grains' edges are the perfect crystal's, aligned by the potentials at the atoms in their middles, and where the grains differ, the edge nearer to midgap is taken, and their offset alone narrows the cell's gap. A level beyond its edge, or a gap wider than the crystal's, comes from that sampling or the thin grains, and means only that no level was found in the gap there.", "r²SCAN": {"gap": 2.82, "the_perfect_crystal's_gap": 3.03, "highest_filled_level_over_the_valence_edge": 0.16, "lowest_empty_level_over_the_conduction_edge": -0.03}, "HSE06": {"gap": 3.97, "the_perfect_crystal's_gap": 4.18, "highest_filled_level_over_the_valence_edge": 0.16, "lowest_empty_level_over_the_conduction_edge": -0.03}, "PBEsol": {"gap": 2.09, "the_perfect_crystal's_gap": 2.23, "highest_filled_level_over_the_valence_edge": 0.14, "lowest_empty_level_over_the_conduction_edge": 0.0}}, "r²SCAN_other_forms": [{"repeat_in_coincidence_cells": 1, "boundary_energy_J_m2": 1.214, "excess_volume_A3_per_A2": -0.16}, {"repeat_in_coincidence_cells": 2, "boundary_energy_J_m2": 1.219, "excess_volume_A3_per_A2": -0.02}], "r²SCAN_structure": {"about": "The relaxed bicrystal, in Cartesian Å. One boundary lies at z = 19.18, and the other at about -1.", "cell": [[5.809, 0.0, 0.0], [-1.462, 6.142, 0.0], [0.0, -0.752, 38.357]], "atoms": ["Ga 1.49 4.08 0.72", "O 4.16 6.04 1.04", "O 1.53 5.97 1.10", "Ga 1.40 0.82 1.11", "Ga 4.39 2.92 1.63", "O 0.15 3.78 2.02", "O 2.81 3.83 2.08", "Ga 2.98 5.84 2.56", "O 1.47 1.44 2.88", "O 4.32 1.58 2.92", "Ga 1.37 3.29 3.48", "O 1.59 5.26 3.95", "O 4.19 5.39 3.98", "Ga 1.47 0.09 4.14", "Ga 4.35 2.18 4.67", "O 0.15 3.01 4.93", "O 2.77 3.11 4.95", "Ga 2.98 5.07 5.45", "O 1.51 0.71 5.88", "O 4.31 0.81 5.91", "Ga 1.37 2.57 6.39", "O 1.58 4.52 6.87", "O 4.19 4.63 6.90", "Ga 0.00 5.48 7.10", "Ga 4.35 1.42 7.64", "O 0.15 2.27 7.86", "O 2.77 2.37 7.89", "Ga 2.98 4.32 8.38", "O 1.50 -0.05 8.84", "O 4.31 0.05 8.86", "Ga 1.36 1.83 9.32", "O 1.58 3.77 9.81", "O 4.19 3.88 9.84", "Ga 0.00 4.72 10.06", "Ga 4.35 0.67 10.60", "O 0.15 1.52 10.80", "O 2.77 1.63 10.83", "Ga 2.98 3.57 11.31", "O 0.04 5.33 11.79", "O 2.84 5.44 11.82", "Ga 1.37 1.07 12.24", "O 1.58 3.03 12.75", "O 4.19 3.13 12.77", "Ga -0.01 3.97 13.03", "Ga 4.34 -0.09 13.56", "O 0.15 0.75 13.72", "O 2.76 0.88 13.75", "Ga 2.97 2.85 14.22", "O 0.03 4.56 14.78", "O 2.87 4.70 14.82", "Ga 1.36 0.30 15.14", "O 1.53 2.31 15.62", "O 4.20 2.36 15.68", "Ga -0.04 3.22 16.07", "Ga 2.95 5.32 16.58", "O 2.81 0.17 16.60", "O 0.19 0.10 16.66", "Ga 2.86 2.07 16.98", "O 3.02 3.82 17.72", "O -0.03 3.75 17.84", "Ga 1.36 0.01 18.21", "O 1.82 1.80 18.56", "O 1.45 5.52 19.07", "Ga 1.49 3.63 19.08", "Ga 4.40 3.63 19.27", "O 4.36 5.52 19.28", "O 4.73 1.80 19.79", "Ga 4.27 0.01 20.14", "O 2.88 3.75 20.51", "O 0.11 3.82 20.63", "Ga -0.05 2.07 21.37", "O 3.09 0.10 21.69", "O -0.09 0.17 21.75", "Ga 0.04 5.32 21.77", "Ga 2.86 3.22 22.28", "O 1.29 2.36 22.67", "O 4.44 2.31 22.73", "Ga 4.27 0.30 23.21", "O -0.03 4.70 23.54", "O 2.93 4.56 23.58", "Ga 0.07 2.85 24.13", "O -0.15 0.88 24.60", "O 3.06 0.75 24.63", "Ga 1.44 -0.09 24.79", "Ga 2.90 3.97 25.32", "O 1.29 3.13 25.58", "O 4.49 3.03 25.60", "Ga 4.27 1.07 26.10", "O -0.06 5.44 26.53", "O 2.94 5.33 26.56", "Ga 0.07 3.57 27.03", "O -0.14 1.62 27.52", "O 3.06 1.51 27.55", "Ga 1.45 0.67 27.76", "Ga 2.90 4.72 28.30", "O 1.29 3.88 28.51", "O 4.49 3.77 28.54", "Ga 4.27 1.82 29.02", "O 1.40 0.06 29.50", "O 4.41 -0.05 29.52", "Ga 0.08 4.32 29.95", "O -0.14 2.36 30.46", "O 3.06 2.26 30.48", "Ga 1.45 1.42 30.74", "Ga 2.91 5.48 31.27", "O 1.29 4.64 31.43", "O 4.49 4.51 31.46", "Ga 4.28 2.54 31.93", "O 1.42 0.83 32.48", "O 4.38 0.69 32.52", "Ga 0.08 5.09 32.85", "O -0.09 3.08 33.32", "O 3.05 3.03 33.39", "Ga 1.48 2.17 33.78", "Ga 4.30 0.07 34.29", "O -1.37 5.22 34.31", "O 1.25 5.29 34.37", "Ga 4.39 3.32 34.69", "O 4.23 1.57 35.42", "O 1.47 1.64 35.54", "Ga 0.08 5.38 35.91", "O -0.38 3.59 36.27", "O -0.01 -0.13 36.78", "Ga -0.05 1.76 36.79", "Ga 2.85 1.76 36.97", "O 2.90 -0.13 36.99", "O 2.52 3.59 37.49", "Ga 2.99 5.38 37.85", "O 4.37 1.64 38.22", "O 1.33 1.57 38.34"]}, "notes_on_the_results": {"doubts": ["Few or none of the search's random starts led straight to this form, so a lower one may well exist."]}, "run_times": ["search for the boundary's low forms, on the learned potential NEP89 (in LAMMPS) and the learned potential PET-MAD, 4 runs: 1,181 to 1,828 s each on 16 vCPUs (AMD EPYC, Intel Xeon).", "r²SCAN relaxation of the bulk, in our DFT code (10 atoms): 30 s on 16 vCPUs (AMD EPYC).", "r²SCAN relaxation of one form of the boundary, with single points of it and of the perfect crystal, in our DFT code, 3 runs (110 to 130 atoms): 128 to 211 s each on 16 vCPUs (Intel Xeon).", "r²SCAN relaxation of one form of the boundary, with single points of it and of the perfect crystal, in our DFT code (260 atoms): 435 s on 32 vCPUs (Intel Xeon).", "r²SCAN single points of the bicrystal and the perfect crystal, in our DFT code, 2 runs (130 atoms): 138 to 599 s each on 16 vCPUs (AMD EPYC, Intel Xeon).", "search for the weakest cut, on the learned potential PET-MAD, 2 runs (130 to 260 atoms): 252 to 324 s each on 16 vCPUs (AMD EPYC, Intel Xeon).", "r²SCAN relaxation and single point of the cleaved cell, in our DFT code (130 atoms): 589 s on 16 vCPUs (AMD EPYC).", "search for the weakest cut, by annealing on broken bonds and then on the learned potential PET-MAD, 2 runs (130 to 260 atoms): 391 to 1,029 s each on 16 vCPUs (AMD EPYC).", "r²SCAN relaxation and single point of the cleaved cell, in our DFT code, 2 runs (50 to 130 atoms): 16 to 18 s each on one H100.", "HSE06 relaxation of the bulk, in our DFT code (10 atoms): 154 s on 16 vCPUs (AMD EPYC).", "HSE06 single points of the bicrystal and the perfect crystal, in our DFT code (130 atoms): 75 s on one H100.", "HSE06 single point of the cleaved cell, in our DFT code (130 atoms): 69 s on one H100.", "PBEsol relaxation of the bulk, in our DFT code (10 atoms): 39 s on 16 vCPUs (AMD EPYC).", "PBEsol single points of the bicrystal and the perfect crystal, in our DFT code (130 atoms): 17 s on one H100.", "PBEsol single point of the cleaved cell, in our DFT code (130 atoms): 21 s on one H100.", "r²SCAN single points of the bicrystal and the perfect crystal, in our DFT code (260 atoms): 22 s on one H100.", "search for the perfect crystal's weakest flat cut, on the learned potential PET-MAD (50 atoms): 112 s on 8 vCPUs (AMD EPYC)."]}